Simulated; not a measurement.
{"defect": "a dangling bond on Ga, backed by two As and one O", "passivant": "H", "place": "0.5 Å into the GaAs from interface 2, the lower cation-terminated (001) face of GaAs under Al₂O₃", "stack": "Al₂O₃ on Ga-terminated GaAs(001)", "series": ["one dangling bond's passivants (at H121, a dangling bond on Ga, backed by two As and one O) in a stack of Al₂O₃ on Ga-terminated GaAs(001), by the passivant", "H on the dangling bonds in a stack of Al₂O₃ on Ga-terminated GaAs(001)"], "model": "The clean cell has 257 atoms and is 11.3 × 11.3 Å in the plane. It repeats 18 Å of GaAs and 13 Å of amorphous Al₂O₃, with no vacuum. The cell is a periodic stack of 18 Å of GaAs(001), at its own r²SCAN lattice in the plane, and 13 Å of amorphous Al₂O₃, of about 3.2 g/cm³. The channel's two faces have 31 Ga–O and 2 Ga–H bonds. The film has just enough oxygen to close every shell. The learned potentials NEP89 and PET-MAD melted the film and cooled it over about 140 ps, with restraints that kept the faces' chosen bonds, the layers and a small dipole, and kept it from crystallising. It was chosen from several such quenches for a clean gap and a weak field in the channel, in r²SCAN. r²SCAN made and undid 24 defects in it, to let it settle, and relaxed its atoms and its period. A real interface has many local structures, and this is only one model.", "method": "Plane-wave PAW DFT in our DFT code, with waves that fade out about a cutoff of 510 eV and end at 561, the one k-point (¼, ¼, ¼) and 0.01 eV of Gaussian smearing. The meta-GGA r²SCAN and the screened hybrid HSE06 each relaxed all the atoms, at a fixed lattice. The learned potential PET-MAD, which knows no charge, relaxed 10 starts of the bare defect and 13 with the passivant, and proposed their forms. Rough neutral single points, and then the relaxed states' orbitals, suggested which charges could be stable with the Fermi level between about -1.6 and 2.7 eV on HSE06's scale below. No charge past ±4 was tried, nor past ±2 in a cell that differs from the clean one only by an O atom or an added H. r²SCAN relaxed the likeliest forms, and any that were built by rule, with the charge +1, 0 or −1 when bare and 0 with the passivant. In each charge that the passivated one held, it also relaxed any new form among the lowest two that another learned potential found from those forms and 32 or more distortions. HSE06 relaxed the lowest of them, and further starts. Each charge's lowest state was then solved again with a free spin and a search for lower electronic states. A charge counts only if it stays at the defect, and its periodic images are removed by this study's own solution of Komsa and Pasquarello's model for layered dielectrics. The single points are only of the charges that HSE06 holds. So small a cell can't show a shallow level. A layer's band edges are calculated apart, in the same functional on a k-mesh, and lined up by the potential at its inner atoms. They are the bulk material's, and lack a thin layer's confinement, though a monolayer's are those of the lone sheet. A crystal's have r²SCAN's shift from spin–orbit coupling, which nothing else has, and a glass's lie in the tails of its bands. No energy has vibrations or temperature.", "known_errors": "Against 10 measured activation energies of H₂'s reaction with dangling bonds and of the H's loss, with zero-point terms, HSE06 was 0.35 eV off on average (16% of their size). That missed our marks, but beat predicting no change between like cases. The others' mean misses were: HISS 0.36 eV (17%), r²SCAN 0.39 eV (18%). At the Si and Ge of a channel, its barriers counted from H₂ in the gas were on average 0.33 eV too low (21%), and its energies to free an H atom 0.48 eV too high (18%). Some of the measured barriers count from H₂ dissolved in the oxide, which could move that first error by 0.1 eV (6%) either way. Those are all in Si, SiGe, SiC or SiO₂, and no other material's, passivant's or step's energy was checked. r²SCAN's anharmonic X–H stretches were on average 2.6% from 12 measured ones, some of them on free surfaces. That failed our check, as it did no better between like cases than predicting no change. Against 10 measured levels of dangling bonds at Si and SiC under SiO₂, HSE06 was 0.58 eV off on average (28% of the gap). That failed our check, as it did no better between like cases than predicting no change. On Si its +1/0 levels were on average 0.31 eV too low (28%), and its 0/−1 levels 0.13 eV too high (12%). On SiC those of a C adatom over a second-layer C, which may not be the measured centre, were 2.01 eV too high (62%). Against 46 measured levels of main-group defects in bulk crystals, placed in the middle of such stacks' channels, HSE06 gave a value for 43, and was 0.13 eV off on average (7% of the gap). That missed our marks, but beat predicting no change between like cases. Against 24 measured levels of transition metals placed likewise, HSE06 was 0.18 eV off on average (13% of the gap). That passed our check. Against 9 measured levels in insulators, which are less surely assigned, HSE06 gave a value for 7, and was 0.54 eV off on average (8% of the insulator's calculated gap), mostly too low. That missed our marks, but beat predicting no change between like cases. Against 36 measured valence offsets at insulators, HSE06 was 0.73 eV off on average (36% of their size), mostly too low. That missed our marks, but beat predicting no change between like cases. HSE06's isotropic hyperfine couplings were a median of 22% from 9 measured ones. That missed our marks, but beat predicting no change between like cases. This stack's HSE06 barrier for holes from GaAs into amorphous Al₂O₃, as a mean over its interfaces, is 0.04 eV (1%) under the median of 3 laboratories' measurements, which span 0.7 eV. This stack's HSE06 barrier for electrons from the valence edge of GaAs into amorphous Al₂O₃, as a mean over its interfaces, is 0.83 eV (24%) under the median of 2 laboratories' measurements. A 4×4 k-mesh moved r²SCAN's formation energies of seven defects by up to 0.03 eV (about 1%) in a stack on Si that is 12 Å wide, and a Si vacancy's by 0.18 eV (about 5%) in one of 11 Å. The search for forms had one round unless the method says two, and it can miss a lower one, above all in a glass. After one round, a harder search put some charge over 0.1 eV lower in r²SCAN in 18 of 70 random defects, by 0.55 eV on average (19% of those formation energies) and up to 1.3. After two, a third round did so in 8 of 50 others, by 0.47 eV on average (23% of those formation energies) and up to 1.0. A state with fewer than two unpaired electrons had our DFT code's light search for lower electronic states, and its standard one lowered none of 180 such states. In 139 defects, VASP's r²SCAN levels on the same structures differed by 0.02 eV on average (0.8% of the first layer's HSE06 gap). In 73 cases drawn at random, a wider search from another seed found a passivated form over 0.1 eV lower in r²SCAN for 21, by up to 3.44 eV (74% of its binding energy). In 69 cases, VASP's r²SCAN binding energy on the same structures differed by 0.03 eV on average (0.5%).", "notes": ["The passivated site is the clean stack's own, which was built round this H.", "In each charge the search preferred forms in which the passivant stays as a cap on that atom. One with other bonds can be lower.", "The lone interstitial: In HSE06's charge +1 it brings the new bonds As48–H258 and Ga54–H258. In HSE06's charge −1 it brings the new bond Ga71–H258.", "With the passivant: No other charge was run, as no form had an orbital at the defect that could take one in that range. This cell can't show a shallow level.", "With the passivant: The defect may have further levels in its own layer's wider gap, since a charge whose orbital lies in the bands of GaAs can't be kept on it here."], "conventions": "Edges, levels and orbitals count from each functional's own valence edge of GaAs, where that layer comes nearest to the bare defect, though a lone interstitial inside that layer counts from the edge at its own place. A built-in field makes that edge vary with depth, which moves any energy that changes the charge. A binding energy is what it takes to remove the passivant, and a reaction energy is negative where passivation gives energy off. An energy at an edge or at mid-gap has the Fermi level there in GaAs, and each defect in its lowest held charge. Atoms keep their numbers in the clean stack, added ones follow those, and z runs across the layers. Each near atom is at its periodic image nearest the defect, so a bond may cross the cell's edge. An IAO charge is an atom's charge in our DFT code's intrinsic atomic orbitals.", "band_edges_eV": {"HSE06": {"GaAs": {"valence": 0.0, "conduction": 1.25}, "amorphous Al₂O₃": {"valence": -2.77, "conduction": 2.67}}, "HISS": {"GaAs": {"valence": 0.0, "conduction": 1.62}, "amorphous Al₂O₃": {"valence": -3.26, "conduction": 3.25}}, "TASK": {"GaAs": {"valence": 0.0, "conduction": 1.56}, "amorphous Al₂O₃": {"valence": -2.32, "conduction": 3.8}}, "r²SCAN": {"GaAs": {"valence": 0.0, "conduction": 0.85}, "amorphous Al₂O₃": {"valence": -2.15, "conduction": 2.22}}, "G₀W₀ from HSE06, in the bulk crystal, on HSE06's scale, with no like correction to the defect's levels": {"known_error": "G₀W₀'s edges aren't shown to be better than the hybrids'. It has no vertex terms or vibrations, its gap of Si is 1.41 eV, or 26% over the 1.12 measured at room temperature, and a start from r²SCAN made seven crystals' gaps 6 to 15% narrower.", "GaAs": {"valence": -0.58, "conduction": 0.91}}}, "binding_energy_eV": {"against a free H atom": {"with both in charge 0": {"HSE06": 3.22, "HISS": 3.34, "r²SCAN": 3.27}, "at the valence edge": {"HSE06": 2.36, "HISS": 2.29, "r²SCAN": 2.73}, "at mid-gap": {"HSE06": 2.98, "HISS": 3.1, "r²SCAN": 3.16}, "at the conduction edge": {"HSE06": 3.02, "HISS": 3.06, "r²SCAN": 3.23}}, "against interstitial H, as found at one place 8.1 Å into the GaAs": {"at the valence edge, where HSE06 gives that the charge +1": {"HSE06": 0.9, "r²SCAN": 1.38}, "at mid-gap, where HSE06 gives that the charge +1": {"HSE06": 2.15, "r²SCAN": 2.24}, "at the conduction edge, where HSE06 gives that the charge −1": {"HSE06": 1.91, "r²SCAN": 2.19}}}, "reaction_energy_at_mid-gap_eV": {"exchanging atoms with H₂ molecules": {"HSE06": -0.72, "HISS": -0.84, "r²SCAN": -0.82}}, "effect on the gap of GaAs": {"bare, it has a deep level in the gap; with the passivant, it is neutral across the gap": ["HSE06", "HISS", "r²SCAN"]}, "lowest_held_charges_as_the_Fermi_level_rises_through_that_gap": {"bare": {"HSE06": ["+1", "0", "−1"], "HISS": ["+1", "0", "−1"], "TASK": ["+1", "0", "−1"], "r²SCAN": ["+1", "0", "−1"]}, "passivated": {"HSE06": ["0"], "HISS": ["0"], "r²SCAN": ["0"]}}, "charge_transition_levels_eV": {"bare": {"+1/0": {"HSE06": 0.86, "HISS": 1.04, "TASK": 0.64, "r²SCAN": 0.54}, "0/−1": {"HSE06": 1.05, "HISS": 1.34, "TASK": 1.07, "r²SCAN": 0.8}}, "passivated": "No deep level was found."}, "agreement_of_the_functionals": {"spread_of_the_binding_energy_at_mid-gap": "0.18 eV, or 6% of HSE06's binding energy", "all_give_the_reaction_with_the_elements_one_sign": true, "all_give_one_effect_on_the_gap": true}, "bare_at_mid-gap_in_HSE06": [{"charge": "+1", "net_spin_moment_mu_B": 0, "atoms": [{"atom": "Ga1", "bonds_angstrom": {"O117": 1.822, "As16": 2.372, "As9": 2.378}, "bond_angles_degrees": [114.7, 116.2, 123.8], "iao_charge": 0.59, "iao_charge_in_the_clean_stack": 0.39}], "largest_move_of_a_host_atom_angstrom": {"within 5 Å": 0.51, "beyond": 0.07}, "localised_orbitals": [{"eV": 1.62, "spin": "both", "filling": 0.0, "share_on_the_near_atoms": 0.55, "largest_shares": {"Ga1": 0.27, "As16": 0.05, "As9": 0.05}}], "included_correction_for_periodic_images_eV": 0.05}], "passivated_in_HSE06": [{"charge": "0", "net_spin_moment_mu_B": 0, "atoms": [{"atom": "Ga1", "bonds_angstrom": {"H121": 1.558, "O117": 1.892, "As16": 2.439, "As9": 2.454}, "bond_angles_degrees": [102.6, 106.9, 107.4, 111.4, 113.7, 115.0], "iao_charge": 0.39, "iao_charge_in_the_clean_stack": 0.39}, {"atom": "H121", "bonds_angstrom": {"Ga1": 1.558}, "iao_charge": -0.13, "iao_charge_in_the_clean_stack": -0.13}], "distances_across_the_defect_angstrom": {"Ga1–H121": 1.56}, "largest_move_of_a_host_atom_angstrom": {"within 5 Å": 0.0, "beyond": 0.0}, "included_correction_for_periodic_images_eV": 0.0, "near_atoms_angstrom": {"H121": [-0.33, 0.43, -0.56], "Ga1": [0.33, -0.43, 0.56], "O117": [1.42, -1.73, -0.27], "As9": [1.53, 0.99, 2.17], "As16": [-1.25, -1.63, 1.99], "Al238": [1.67, -1.53, -2.05], "O183": [0.93, 0.01, -2.95], "O126": [-2.8, 1.31, -1.1], "O220": [-0.08, -2.18, -2.46], "Al184": [-0.56, -0.8, -3.41], "O128": [-2.67, -2.03, -1.26], "O173": [2.1, 2.29, -1.86], "O232": [-2.02, 0.14, -3.17], "Al243": [1.1, 1.75, -3.2], "Al148": [-3.4, -0.42, -1.76], "Ga6": [-2.98, 2.4, 0.51], "Al230": [-2.08, 2.11, -2.55], "O250": [-0.42, 2.62, -2.98], "Ga4": [2.76, -2.86, 0.48]}}], "hydrogen's_vibrations_in_r²SCAN": {"charge": "0", "stretches_with_only_that_bond's_atoms_moving_per_cm": [{"bond": "Ga1–H121", "length_angstrom": 1.554, "with_H": {"harmonic": 1953, "anharmonic_fundamental": 1894}, "with_D": {"harmonic": 1391, "anharmonic_fundamental": 1361}}], "harmonic_modes_of_its_H_with_all_other_atoms_held_per_cm": [549, 642, 1942], "their_zero_point_energy_eV": {"H": 0.194, "D": 0.137}}, "run_times": ["r²SCAN relaxation in our DFT code, 23 runs (256 to 258 atoms): 99 to 1,155 s each on 16 vCPUs (AMD EPYC, Intel Xeon).", "search of the defect's forms with the learned potential PET-MAD, 4 runs (256 to 258 atoms): 210 to 471 s each on 16 vCPUs (AMD EPYC).", "r²SCAN single point with a search for lower states in our DFT code, 5 runs (256 to 257 atoms): 109 to 288 s each on 32 vCPUs (AMD EPYC, Intel Xeon).", "r²SCAN rough single points on the proposed forms in our DFT code, 7 runs (256 to 258 atoms): 136 to 323 s each on 16 vCPUs (AMD EPYC, Intel Xeon).", "HSE06 relaxation in our DFT code, 4 runs (256 to 257 atoms): 23 to 37 s each on one H200.", "HSE06 single point with a search for lower states in our DFT code, 3 runs (256 to 257 atoms): 46 to 60 s each on one H200.", "HSE06 single point with a search for lower states in our DFT code, 5 runs (256 to 258 atoms): 50 to 94 s each on one H100.", "HISS single point with a search for lower states in our DFT code, 4 runs (256 to 257 atoms): 77 to 120 s each on one H200.", "TASK single point with a search for lower states in our DFT code, 4 runs (256 to 257 atoms): 106 to 239 s each on 32 vCPUs (AMD EPYC).", "relaxations with a learned potential, and not DFT, 7 runs (257 to 258 atoms): 6 to 13 s each on one shared H100.", "HSE06 relaxation in our DFT code (257 atoms): 750 s on 32 vCPUs (Intel Xeon).", "HISS single point with a search for lower states in our DFT code (257 atoms): 65 s on one H100.", "r²SCAN displacements of hydrogen in our DFT code (257 atoms): 720 s on 16 vCPUs (AMD EPYC).", "r²SCAN single point with a search for lower states in our DFT code, 3 runs (258 atoms): 18 to 23 s each on one H100.", "r²SCAN relaxation in our DFT code, 13 runs (258 atoms): 13 to 29 s each on one H100.", "HSE06 relaxation in our DFT code, 5 runs (258 atoms): 22 to 57 s each on one H100."]}